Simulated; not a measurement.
{"formula": "LiBaB9O15", "space_group": "R-3c", "property": "an insulator's quasiparticle gap, as photoemission measures it", "method": {"name": "G₀W₀, starting from the crystal as relaxed in r²SCAN", "program": "dft", "settings": {"start": "PBE"}, "as_run": ["G₀W₀ from PBE, by the DFT code, on the structure that r²SCAN relaxed in the DFT code, with the screening's full dependence on frequency and without spin–orbit coupling or phonons."], "by_quantity": ["band gap, least direct gap: G₀W₀ from PBE"], "in_general": "One step of many-body perturbation theory corrects a starting functional's band edges for screened exchange and correlation. Excitons, phonons and spin–orbit coupling, which usually lower absorption edges, are left out. Started from r²SCAN it averaged 0.1 eV above 24 simple solids' measured gaps, and started from HSE06 0.3, scattering by 0.2. From r²SCAN, shallow filled d levels left gaps too narrow, by 1.4 eV in CuCl and 0.5 in ZnO, probably partly because our basis is incomplete. The DFT code calculates the quasiparticle levels. Our own scripts extrapolate them in plane waves and k-points, interpolate the corrections onto the crystal's denser bands, and for heavy atoms may estimate spin–orbit coupling from its effect in r²SCAN.", "caveats": ["One step of GW depends on its start. From PBE it usually leaves gaps too narrow, most with shallow filled d levels, or where it more than doubles PBE's gap."]}, "notes": ["G₀W₀ from PBE, by the DFT code, on the structure that r²SCAN relaxed in the DFT code, with the screening's full dependence on frequency and without spin–orbit coupling or phonons."], "caution": "Some of these results are doubtful; see the notes after them.", "values": {"band_gap_by_G₀W₀_from_PBE_in_eV": 8.76, "least_direct_gap_by_G₀W₀_from_PBE_in_eV": 8.76, "excess_of_the_least_direct_gap_over_the_band_gap_by_G₀W₀_from_PBE_in_eV": 0}, "structure": {"cell": {"a": 11.019, "c": 17.066}, "sites": [["Li", "6a", 0, 0, 0.25], ["Ba", "6b", 0, 0, 0], ["B", "18e", 0.4309, 0, 0.25], ["B", "36f", 0.0652, 0.2688, 0.1888], ["O", "18e", 0.1725, 0, 0.25], ["O", "36f", 0.0158, 0.2686, 0.9723], ["O", "36f", 0.1056, 0.5513, 0.7936]], "relaxed_in": "r²SCAN", "starting_structure": "a measured one from the Crystallography Open Database"}, "notes_on_the_results": {"notes": ["Band gap by G₀W₀: 8.76 eV, direct, at Γ. Other k-points, in another valley or along a flat band, lie so near an edge in energy that whether the gap is direct is too close to tell. Taken at face value, the valence band is 0.04 eV lower at the zone-boundary point k = (0, 0.5, 1) than at Γ. Here k is in the reciprocal axes of the conventional cell.", "In PBE, G₀W₀'s two edge states lie 5.79 eV apart. With bare exact exchange in place of PBE's exchange and correlation they would lie 15.5 eV apart, so screening takes back 6.7 eV. The quasiparticles' weights Z are 0.80 at the top and 0.88 at the bottom.", "Convergence: 9 k-points, with the screening and the empty bands cut off at 100 eV, give an unconverged 8.03 eV. Extrapolating the mesh, from 4 and 9 points, changes that by 0.00 eV. Extrapolating the basis, by runs with harder PAW files and cutoffs of up to 260 eV on a coarser mesh, and by a remainder that is fitted to higher cutoffs in small cells, changes it by +0.73 eV. The numerical error is about ±0.11 eV, mostly from the basis.", "Spin–orbit coupling changes r²SCAN's gap by under 0.02 eV."], "on_the_method": {"caveats": ["The numerical error is about ±0.11 eV, mostly from the basis."], "uncertainty_of_the_calculation": {"band gap": "0.11 eV"}}}, "run_times": {"this_calculation": ["G₀W₀@PBE quasiparticle energies with their ground state, 3 runs (52 atoms): from 3.5 min (4 k-points, 1,488 bands, 100 eV screening cutoff) to 7.6 min (1 k-point, 3,009 bands, 165 eV screening cutoff) on 16 vCPUs, summing to 16 min.", "G₀W₀@PBE quasiparticle energies with their ground state, 2 runs (52 atoms, 1 k-point): 3.1 min (1,488 bands, 100 eV screening cutoff) and 14 min (1,591 bands, 105 eV screening cutoff) on 4 vCPUs (AMD EPYC).", "G₀W₀@PBE quasiparticle energies with their ground state (52 atoms, 1 k-point, 5,824 bands, 260 eV screening cutoff): 9.3 min on 60 vCPUs (AMD EPYC).", "r²SCAN single point with band energies (52 atoms, 3×3×3 k-mesh, bands at 2 k-points): 12 s on 16 vCPUs (Intel Xeon).", "r²SCAN+SOC single point with band energies (52 atoms, 3×3×3 k-mesh, with a search for the band edges over many further k-points): 86 s on 16 vCPUs (Intel Xeon).", "Together these used 15 vCPU-hours."]}}